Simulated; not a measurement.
{"formula": "ScRuPtAl", "space_group": "Pmmm", "property": "orbital make-up of the electronic states", "method": {"name": "r²SCAN, with Löwdin's projections of the states", "program": "our DFT code", "known_error": "In our tests on 61 crystals, our DFT code and VASP agreed within 0.05 eV on a centre and 1 point on a share nine times in ten, but another choice of orbitals often changes a share by 10 to 60% of itself, and typically moves a centre by 0.1 eV, or by 0.3 for an early metal's d and 0.7 for a metal's p."}, "notes": ["Our DFT code projects the states on free atoms' orbitals, made orthogonal by Löwdin's method, and our own script averages over energy, so counts and shares are approximate.", "A shell's centre is the mean energy of the middle 80% of its filled states, over all its element's atoms, and its marks are the means around their 10% and 90% points. Its count includes its share of the bonds, so a formally empty shell has one too.", "Energies are from the Fermi level, and states are counted down to −12 eV, or −17 for Sc 3d and Al 3p. A shell may have gaps between its marks, so its centre is a mean and needn't be a level. Weight in a distant band can pull a mark far out, and the centre too.", "Densities of states are of both spins, and are converged to about 5%, except beside narrow peaks and in dips. Those at the Fermi level are averaged over about 0.1 eV, so beside a steep edge they take in its tail.", "The rest of the states lies in shells that aren't named, such as most elements' outer s, or in no orbital, as between the atoms. Most metals' empty p shells aren't projected on, so their neighbours' counts and shares take in part of that weight.", "The d shell of Sc is wide enough to take in part of the neighbours' states, so its weight in the filled states and at the Fermi level can be too high.", "These states are calculated without spin–orbit coupling, which would split Pt 5d."], "structure": {"cell": {"a": 3.264, "b": 4.271, "c": 4.349}, "sites": [["Sc", "1a", 0, 0, 0], ["Ru", "1f", 0.5, 0.5, 0], ["Pt", "1d", 0.5, 0, 0.5], ["Al", "1g", 0, 0.5, 0.5]], "relaxed_in": "r²SCAN", "starting_structure": "a calculated one from the Alexandria database"}, "values": {"filled_shells": {"Sc 3d": {"electrons_per_atom": 1.8, "centre_eV": -3.03, "lower_mark_eV": -5.6, "upper_mark_eV": -0.8}, "Ru 4d": {"electrons_per_atom": 7.6, "centre_eV": -2.22, "lower_mark_eV": -4.5, "upper_mark_eV": -1.1}, "Pt 5d": {"electrons_per_atom": 9.0, "centre_eV": -4.19, "lower_mark_eV": -5.5, "upper_mark_eV": -2.1}, "Al 3p": {"electrons_per_atom": 2.3, "centre_eV": -3.73, "lower_mark_eV": -6.7, "upper_mark_eV": -1.0}}, "states_at_the_fermi_level_per_eV_per_atom": 0.18, "mean_states_per_eV_per_atom_in_ranges_from_the_fermi_level": {"−1.5 to 0 eV": 0.57, "−0.3 to 0 eV": 0.21, "0 to 0.3 eV": 0.19, "0 to 1.5 eV": 0.38}, "shares_at_the_fermi_level_percent": {"Sc 3d": 31, "Ru 4d": 21, "Al 3p": 16, "Pt 5d": 9, "the rest": 23}, "states_at_the_fermi_level_per_eV_per_atom_of_its_element": {"Sc 3d": 0.23, "Ru 4d": 0.15, "Pt 5d": 0.068, "Al 3p": 0.12}}, "ground_state": {"method": "r²SCAN", "program": "our DFT code", "energy_above_hull_meV_per_atom": 17, "magnetic_order": "none"}, "notes_on_the_results": {"notes": ["Within 1.5 eV of the Fermi level the density of states, per eV and atom and averaged over about 0.1 eV, is highest (1.31) at −1.45 eV. It stays above half of that from −2.88 to −0.98 eV, which reaches beyond those 1.5 eV. Within 1.5 eV of the Fermi level it is lowest (0.16) at +0.10 eV."]}, "run_times": {"this_property": ["Our DFT code, r²SCAN single point with density of states (4 atoms, 704 k-points, 4,500-point k-mesh for the density of states): 25 s on 4 vCPUs (AMD EPYC)."]}}